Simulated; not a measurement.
{"formula": "La4Ir2Au5", "space_group": "P2/m", "property": "Mössbauer parameters", "of": {"nucleus": "197Au"}, "method": {"name": "r²SCAN", "program": "dft", "known_error": "Those of linear gold(I) were 11 to 38% too small, and those of square-planar gold(III) up to 1.9 mm/s off, most of all where the measured one is near zero."}, "notes": ["Spin–orbit coupling is left out, which can move the gradients at and beside Ir and Au. In our tests it moved some heavy elements' by next to nothing, and Bi's in Bi₂Se₃ by over half.", "The line was fitted to shifts from −1.47 to +2.45 mm/s, so one outside that range may be further off."], "structure": {"cell": {"a": 7.397, "b": 4.008, "c": 9.101, "beta": 92.7}, "sites": [["La", "2m", 0.2596, 0, 0.6087], ["La", "2m", 0.2889, 0, 0.154], ["Ir", "2n", 0.4591, 0.5, 0.3583], ["Au", "1b", 0, 0.5, 0], ["Au", "2n", 0.0746, 0.5, 0.3553], ["Au", "2n", 0.343, 0.5, 0.8869]], "relaxed_in": "r²SCAN", "starting_structure": "a calculated one from the Alexandria database"}, "values": {"sites": {"Au1": {"isomer_shift_mm_per_s": null, "quadrupole_splitting_mm_per_s": -4.24, "Vzz_1e21_V_per_m2": -38.9, "asymmetry": 0.42, "Vzz_axis": "towards a neighbouring Au"}, "Au2": {"isomer_shift_mm_per_s": null, "quadrupole_splitting_mm_per_s": 2.17, "Vzz_1e21_V_per_m2": 19.0, "asymmetry": 0.69, "Vzz_axis": "along b"}, "Au3": {"isomer_shift_mm_per_s": null, "quadrupole_splitting_mm_per_s": -4.44, "Vzz_1e21_V_per_m2": -38.3, "asymmetry": 0.76, "Vzz_axis": "at 19° to its shortest bond (to Ir)"}}}, "ground_state": {"method": "r²SCAN", "program": "dft", "energy_above_hull_meV_per_atom": 57, "magnetic_order": "none"}, "notes_on_the_results": {"notes": ["The parameters are for atoms at rest. Velocities are for the γ ray of 77.3 keV. The splitting has the sign of eQVzz, for the ground level's tabulated quadrupole moment Q of +547 mb (Stone, IAEA, INDC(NDS)-0833, 2021). A site's number counts its element's sites in the structure's order.", "At Au1 the isomer shift comes out as +5.20 mm/s.", "At Au2 the isomer shift comes out as +6.43 mm/s.", "At Au3 the isomer shift comes out as +5.29 mm/s.", "By Löwdin's projections in the DFT code, Au1's d orbitals hold 9.68 electrons, and dxy + dx²−y² − (dxz + dyz)/2 − dz² is +0.02, with z along the axis of Vzz; Au2's d orbitals hold 9.65 electrons, and dxy + dx²−y² − (dxz + dyz)/2 − dz² is 0.00, with z along the axis of Vzz; Au3's d orbitals hold 9.64 electrons, and dxy + dx²−y² − (dxz + dyz)/2 − dz² is +0.05, with z along the axis of Vzz. These counts move charge from anions to cations, so they compare only between sites with like neighbours, and to about 0.03 electron. A positive imbalance makes Vzz more positive, but uneven p orbitals, which aren't counted, often outweigh it.", "The isomer shift is against a source in Pt, from the density at the nucleus by a straight line that is fitted to the measured shifts of 12 sites. It misses those by nearly a fifth of their range, so the shift isn't given as a value."]}, "run_times": {"this_property": ["r²SCAN single point with electric field gradients (11 atoms, 660 k-points): 2.0 min on 4 vCPUs (Intel Xeon).", "r²SCAN single point with electric field gradients on a coarser k-mesh as a check (11 atoms, 320 k-points): 81 s on 4 vCPUs (Intel Xeon).", "r²SCAN single point (11 atoms, 320 k-points): 17 s on 16 vCPUs (AMD EPYC).", "Together these used 18 vCPU-minutes."]}}